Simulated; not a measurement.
{"series": "Capture at the (+1/0) level of defects on a site of O in monoclinic ZrO₂", "what_changes": "the atom that is put in", "about": "These values are gathered from the members' own records, and the series may have further members that aren't given here. A pair of members is compared in the methods that have both. The methods disagree on it if two put it in opposite orders, each by more than any stated margin, and it's otherwise too close to tell if one is within that margin. Signs are counted likewise. A percentage is null where the mean size is within the margin. Agreement between methods doesn't show that they're right.", "quantities": [{"quantity": "the level above the valence band, in eV", "methods_and_checks": ["DFT, in supercells of 120 to 224 sites, with the screened hybrid HSE06, r²SCAN with 1/ε∞ of exact exchange (DD-r²SCAN), the middle-range hybrid HISS and plain r²SCAN. Each has its own band edges and its own curves, along the line between the two charges' minima. A small v is a vacancy. HSE06's levels passed their lab check, missing 55 measured ones, mostly in Si, Ge and GaN, by 0.13 eV on average (10% of the gap), while HISS's and r²SCAN's failed it. HSE06's differences within a host missed by 0.14 eV, nearly their own mean size, its only three in oxides were about 0.4 eV too shallow, and no gate oxide or silicon nitride was checked."], "members": [{"member": "N_O", "note": "It lies on site 2 of O's 2 kinds (3 Zr at a mean 2.09 Å in the crystal). +1 is never the stable charge. 0 is never the stable charge. Its own record has further notes.", "HSE06": 2.02, "DD-r²SCAN": 2.12, "HISS": 2.42, "r²SCAN": 1.05}, {"member": "F_O", "note": "It lies on site 2 of O's 2 kinds (3 Zr at a mean 2.09 Å in the crystal).", "HSE06": 5.11, "DD-r²SCAN": 5.53, "HISS": 5.84}, {"member": "S_O", "note": "It lies on site 2 of O's 2 kinds (3 Zr at a mean 2.09 Å in the crystal). +1 is never the stable charge. Its own record has further notes. In S_O(+1), S has left its site.", "HSE06": 1.61, "DD-r²SCAN": 1.94, "HISS": 2.08, "r²SCAN": 0.93}, {"member": "Cl_O", "note": "It lies on site 2 of O's 2 kinds (3 Zr at a mean 2.09 Å in the crystal).", "HSE06": 4.89, "DD-r²SCAN": 5.31, "HISS": 5.59, "r²SCAN": 4.05}, {"member": "As_O", "note": "It lies on site 2 of O's 2 kinds (3 Zr at a mean 2.09 Å in the crystal). 0 is never the stable charge. Its own record has further notes. In As_O(+1), As has left its site. In As_O(0), As has left its site.", "HSE06": 3.74, "DD-r²SCAN": 3.99, "HISS": 4.33, "r²SCAN": 2.82}, {"member": "Se_O", "note": "It lies on site 2 of O's 2 kinds (3 Zr at a mean 2.09 Å in the crystal). +1 is never the stable charge. Its own record has further notes. In Se_O(+1), Se has left its site.", "HSE06": 2.01, "DD-r²SCAN": 2.33, "HISS": 2.5, "r²SCAN": 1.32}, {"member": "Te_O", "note": "It lies on site 2 of O's 2 kinds (3 Zr at a mean 2.09 Å in the crystal). +1 is never the stable charge. Its own record has further notes. In Te_O(+1), Te has left its site.", "HSE06": 2.65, "DD-r²SCAN": 3.0, "HISS": 3.16, "r²SCAN": 1.98}], "agreement": {"margin": 0.03, "all methods": {"on_each_member's_sign": {"agree": 7, "disagree": 0}, "on_each_pair's_order": {"agree": 20, "disagree": 0, "too_close_to_tell": 1}}, "DD-r²SCAN against HSE06": {"on_each_member's_sign": {"agree": 7, "disagree": 0}, "on_each_pair's_order": {"agree": 20, "disagree": 0, "too_close_to_tell": 1}, "mean_difference": 0.313, "mean_absolute_difference_as_percent_of_the_mean_size": 9.9, "mean_absolute_difference_in_changes_between_members_as_percent_of_their_mean_size": 7.4}, "HISS against HSE06": {"on_each_member's_sign": {"agree": 7, "disagree": 0}, "on_each_pair's_order": {"agree": 20, "disagree": 0, "too_close_to_tell": 1}, "mean_difference": 0.556, "mean_absolute_difference_as_percent_of_the_mean_size": 17.7, "mean_absolute_difference_in_changes_between_members_as_percent_of_their_mean_size": 8.6}, "r²SCAN against HSE06": {"on_each_member's_sign": {"agree": 6, "disagree": 0}, "on_each_pair's_order": {"agree": 14, "disagree": 0, "too_close_to_tell": 1}, "mean_difference": -0.795, "mean_absolute_difference_as_percent_of_the_mean_size": 28.2, "mean_absolute_difference_in_changes_between_members_as_percent_of_their_mean_size": 10.7}}}, {"quantity": "the mean of the two charges' relaxation energies, in eV", "methods_and_checks": ["DFT, in supercells of 120 to 224 sites, with the screened hybrid HSE06, r²SCAN with 1/ε∞ of exact exchange (DD-r²SCAN), the middle-range hybrid HISS and plain r²SCAN. Each has its own band edges and its own curves, along the line between the two charges' minima. A small v is a vacancy. These missed their lab check: 20 in HSE06, mostly in GaN, were too large by 0.17 eV on average (53% of their mean), as an offset and not a factor, though changes within a host were good to 28%."], "members": [{"member": "N_O", "note": "It lies on site 2 of O's 2 kinds (3 Zr at a mean 2.09 Å in the crystal). +1 is never the stable charge. 0 is never the stable charge. Its own record has further notes. HSE06's, DD-r²SCAN's, HISS's and r²SCAN's rest on an extended curve.", "HSE06": 3.08, "DD-r²SCAN": 3.25, "HISS": 3.64, "r²SCAN": 2.66}, {"member": "F_O", "note": "It lies on site 2 of O's 2 kinds (3 Zr at a mean 2.09 Å in the crystal). HSE06's, DD-r²SCAN's and HISS's rest on an extended curve.", "HSE06": 0.71, "DD-r²SCAN": 0.8, "HISS": 0.88}, {"member": "S_O", "note": "It lies on site 2 of O's 2 kinds (3 Zr at a mean 2.09 Å in the crystal). +1 is never the stable charge. Its own record has further notes. In S_O(+1), S has left its site.", "HSE06": 1.24, "DD-r²SCAN": 1.26, "HISS": 1.35, "r²SCAN": 1.02}, {"member": "Cl_O", "note": "It lies on site 2 of O's 2 kinds (3 Zr at a mean 2.09 Å in the crystal). HSE06's, DD-r²SCAN's, HISS's and r²SCAN's rest on an extended curve.", "HSE06": 0.79, "HISS": 0.88}, {"member": "As_O", "note": "It lies on site 2 of O's 2 kinds (3 Zr at a mean 2.09 Å in the crystal). 0 is never the stable charge. Its own record has further notes. In As_O(+1), As has left its site. In As_O(0), As has left its site.", "HSE06": 1.59, "DD-r²SCAN": 1.71, "HISS": 1.78, "r²SCAN": 1.49}, {"member": "Se_O", "note": "It lies on site 2 of O's 2 kinds (3 Zr at a mean 2.09 Å in the crystal). +1 is never the stable charge. Its own record has further notes. In Se_O(+1), Se has left its site.", "HSE06": 1.12, "DD-r²SCAN": 1.14, "HISS": 1.22, "r²SCAN": 0.96}, {"member": "Te_O", "note": "It lies on site 2 of O's 2 kinds (3 Zr at a mean 2.09 Å in the crystal). +1 is never the stable charge. Its own record has further notes. In Te_O(+1), Te has left its site.", "HSE06": 1.03, "DD-r²SCAN": 1.07, "HISS": 1.12, "r²SCAN": 0.94}]}, {"quantity": "the classical barrier to capturing an electron, in eV, where the level is in the gap and the curves give one under 2.5", "methods_and_checks": ["DFT, in supercells of 120 to 224 sites, with the screened hybrid HSE06, r²SCAN with 1/ε∞ of exact exchange (DD-r²SCAN), the middle-range hybrid HISS and plain r²SCAN. Each has its own band edges and its own curves, along the line between the two charges' minima. A small v is a vacancy. These missed their lab check: half of 16 in HSE06 were 0.12 to 2.3 eV where the measured activation energy is under 0.09, so a high one doesn't show that the real capture is slow."], "members": [{"member": "N_O", "note": "It lies on site 2 of O's 2 kinds (3 Zr at a mean 2.09 Å in the crystal). +1 is never the stable charge. 0 is never the stable charge. Its own record has further notes. HSE06's, DD-r²SCAN's, HISS's and r²SCAN's rest on an extended curve.", "HSE06": 0.04, "DD-r²SCAN": 0.01, "r²SCAN": 0.05}, {"member": "F_O", "note": "It lies on site 2 of O's 2 kinds (3 Zr at a mean 2.09 Å in the crystal). HSE06's, DD-r²SCAN's and HISS's rest on an extended curve.", "HSE06": 0.07, "DD-r²SCAN": 0.02, "HISS": 0.08}, {"member": "S_O", "note": "It lies on site 2 of O's 2 kinds (3 Zr at a mean 2.09 Å in the crystal). +1 is never the stable charge. Its own record has further notes. In S_O(+1), S has left its site. DD-r²SCAN's and HISS's rest on an extended curve."}, {"member": "Cl_O", "note": "It lies on site 2 of O's 2 kinds (3 Zr at a mean 2.09 Å in the crystal). HSE06's, DD-r²SCAN's, HISS's and r²SCAN's rest on an extended curve.", "HSE06": 0.04, "DD-r²SCAN": 0.0, "HISS": 0.02, "r²SCAN": 0.08}, {"member": "As_O", "note": "It lies on site 2 of O's 2 kinds (3 Zr at a mean 2.09 Å in the crystal). 0 is never the stable charge. Its own record has further notes. In As_O(+1), As has left its site. In As_O(0), As has left its site. HSE06's, DD-r²SCAN's, HISS's and r²SCAN's rest on an extended curve.", "HSE06": 0.0, "DD-r²SCAN": 0.03, "HISS": 0.0, "r²SCAN": 0.01}, {"member": "Se_O", "note": "It lies on site 2 of O's 2 kinds (3 Zr at a mean 2.09 Å in the crystal). +1 is never the stable charge. Its own record has further notes. In Se_O(+1), Se has left its site. DD-r²SCAN's and HISS's rest on an extended curve."}, {"member": "Te_O", "note": "It lies on site 2 of O's 2 kinds (3 Zr at a mean 2.09 Å in the crystal). +1 is never the stable charge. Its own record has further notes. In Te_O(+1), Te has left its site. r²SCAN's rests on an extended curve."}]}, {"quantity": "the classical barrier to capturing a hole, in eV, where the level is in the gap and the curves give one under 2.5", "methods_and_checks": ["DFT, in supercells of 120 to 224 sites, with the screened hybrid HSE06, r²SCAN with 1/ε∞ of exact exchange (DD-r²SCAN), the middle-range hybrid HISS and plain r²SCAN. Each has its own band edges and its own curves, along the line between the two charges' minima. A small v is a vacancy. These missed their lab check: half of 16 in HSE06 were 0.12 to 2.3 eV where the measured activation energy is under 0.09, so a high one doesn't show that the real capture is slow."], "members": [{"member": "N_O", "note": "It lies on site 2 of O's 2 kinds (3 Zr at a mean 2.09 Å in the crystal). +1 is never the stable charge. 0 is never the stable charge. Its own record has further notes.", "DD-r²SCAN": 0.06, "HISS": 0.05}, {"member": "F_O", "note": "It lies on site 2 of O's 2 kinds (3 Zr at a mean 2.09 Å in the crystal). HSE06's is over 2.5."}, {"member": "S_O", "note": "It lies on site 2 of O's 2 kinds (3 Zr at a mean 2.09 Å in the crystal). +1 is never the stable charge. Its own record has further notes. In S_O(+1), S has left its site. HISS's and r²SCAN's rest on an extended curve.", "r²SCAN": 0.0}, {"member": "Cl_O", "note": "It lies on site 2 of O's 2 kinds (3 Zr at a mean 2.09 Å in the crystal). HSE06's is over 2.5."}, {"member": "As_O", "note": "It lies on site 2 of O's 2 kinds (3 Zr at a mean 2.09 Å in the crystal). 0 is never the stable charge. Its own record has further notes. In As_O(+1), As has left its site. In As_O(0), As has left its site."}, {"member": "Se_O", "note": "It lies on site 2 of O's 2 kinds (3 Zr at a mean 2.09 Å in the crystal). +1 is never the stable charge. Its own record has further notes. In Se_O(+1), Se has left its site. HSE06's, DD-r²SCAN's and HISS's rest on an extended curve.", "r²SCAN": 0.08}, {"member": "Te_O", "note": "It lies on site 2 of O's 2 kinds (3 Zr at a mean 2.09 Å in the crystal). +1 is never the stable charge. Its own record has further notes. In Te_O(+1), Te has left its site. HSE06's, DD-r²SCAN's, HISS's and r²SCAN's rest on an extended curve."}]}]}